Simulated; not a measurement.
{"formula": "Au4InSb", "space_group": "P2/c", "property": "Bader charges", "method": {"name": "r²SCAN, with Bader's analysis of the density", "program": "our DFT code", "known_error": "In our tests on over 100 crystals, our DFT code's and VASP's mean charges of an element differed by 0.01 e in the median, and by about 0.3 e at most, in perchlorates, where our DFT code's match a calculation with all the electrons."}, "notes": ["Sites are numbered by element in the order of the structure's list, and are given only where an element's atoms differ by 0.05 e or more.", "A Bader charge is not an oxidation state: in a salt it's usually smaller, and in an alloy it also counts how the atoms share the space.", "Our own script averages the atoms' charges, and gives any maximum of the density on a bond between two like atoms of a non-metal or metalloid to those atoms.", "Electrons between the atoms, as in an electride, count as an atom's unless the density has a maximum there.", "The values leave out spin–orbit coupling."], "values": {"mean_charges_e": {"Au": -0.37, "In": 0.89, "Sb": 0.57}, "charges_of_unlike_sites_e": {"Au1": -0.34, "Au2": -0.39}, "mean_basin_volumes_Å3": {"Au": 22.2, "In": 17.7, "Sb": 22.0}}, "structure": {"cell": {"a": 7.04, "b": 6.63, "c": 5.627, "beta": 101.94}, "sites": [["Au", "4g", 0.1816, 0.0471, 0.4512], ["Au", "4g", 0.3081, 0.4674, 0.5523], ["In", "2e", 0, 0.6713, 0.25], ["Sb", "2f", 0.5, 0.1697, 0.25]], "relaxed_in": "r²SCAN", "starting_structure": "a calculated one from the Alexandria database"}, "ground_state": {"method": "r²SCAN", "program": "our DFT code", "energy_above_hull_meV_per_atom": 60, "magnetic_order": "none"}, "run_times": {"this_property": ["Our DFT code, r²SCAN single point with Bader charges (12 atoms, 350 k-points): 29 s on 16 vCPUs (Intel Xeon)."]}}